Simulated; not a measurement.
{"formula": "Ba2SrSnN", "space_group": "P4/mmm", "property": "relaxed structure and formation energy", "method": {"name": "r²SCAN+rVV10", "program": "dft", "known_error": "On compounds with a large volume per atom in our tests, it missed measured formation enthalpies by 0.06 eV per atom and volumes by 1.7% on average. Its competing phases and elements may have used any of our builds. Put on one zero, their energies agreed within 0.13 meV per atom in nine of ten, but about one magnetic run in fifty ended in another state."}, "notes": ["A learned potential took the relaxation's first steps, and DFT finished it. No distortion of lower symmetry was looked for, except any that an order of spins or orbitals brings, so the crystal may be unstable against one.", "The values with spin–orbit coupling rest on a further run, with no atom moved and the spins started along c. All the others leave it out.", "The hull is built from a list of measured and predicted phases of these elements, in the same method. Most of those were relaxed by a learned potential and then loosely by DFT, which in a few left the potential's cell as it was.", "The states at the Fermi level are averaged over about 0.1 eV.", "The formation energy is relative to bcc Ba, fcc Sr (ferromagnetic in r²SCAN+rVV10, unlike the real metal; the moments lower that metal by about 8 meV per Sr atom), grey Sn and N₂ molecules.", "Our list of phases has no other structure of this formula, so none was compared."], "caution": "Some of these results are doubtful; see the notes after them.", "values": {"formation_energy_eV_per_atom": -0.748, "energy_above_hull_meV_per_atom": 60, "cohesive_energy_eV_per_atom": 3.68, "band_gap_eV": 0.0, "states_at_fermi_level_per_eV_per_atom": 0.6, "unenhanced_sommerfeld_coefficient_mJ_per_K2_per_mol_of_atoms": 1.43, "density_g_per_cm3": 5.2, "volume_Å3_per_atom": 31.64, "magnetic_order": "ferromagnetic", "kind_of_order_is_decided_in_this_method": false, "net_moment_μB_per_formula_unit": 0.82, "formation_energy_with_spin_orbit_eV_per_atom": -0.752, "band_gap_with_spin_orbit_eV": 0.0, "states_at_fermi_level_with_spin_orbit_per_eV_per_atom": 0.61, "dimensions_of_bonding": 3, "is_polar": false, "nearest_neighbours_Å": {"Sr–N": 2.64, "Ba–N": 2.74, "Ba–Sn": 3.8}, "neighbours": {"Ba": "2 N at 2.74 Å (180° apart), 4 Sr at 3.80 Å and 4 Sn at 3.80 Å", "Sr": "2 N at 2.64 Å (180° apart), 8 Ba at 3.80 Å and 4 Sn at 3.87 Å", "Sn": "8 Ba at 3.80 Å and 4 Sr at 3.87 Å [cuboctahedron]", "N": "2 Sr at 2.64 Å and 4 Ba at 2.74 Å [NSr₂Ba₄ octahedron]"}, "shortest_distances_of_other_pairs_Å": {"Ba–Ba": 3.87}, "lowest_mixture_of_other_formulas": [{"formula": "Ba9Sn3N2", "space_group": "P-3m1", "share_of_atoms": 0.57, "formation_energy_eV_per_atom": -0.795, "structure_is_from": "Alexandria"}, {"formula": "Sr7Sn3N2", "space_group": "Pmna", "share_of_atoms": 0.2, "formation_energy_eV_per_atom": -0.853, "structure_is_from": "OQMD"}, {"formula": "Sr9Sn3N2", "space_group": "P-3m1", "share_of_atoms": 0.13, "formation_energy_eV_per_atom": -0.829, "structure_is_from": "Alexandria"}, {"formula": "BaN2", "space_group": "C2/c", "share_of_atoms": 0.1, "formation_energy_eV_per_atom": -0.758, "structure_is_from": "the Materials Project"}], "energy_above_that_mixture_meV_per_atom": 60}, "structure": {"cell": {"a": 5.472, "c": 5.283}, "sites": [["Ba", "2e", 0, 0.5, 0.5], ["Sr", "1a", 0, 0, 0], ["Sn", "1c", 0.5, 0.5, 0], ["N", "1b", 0, 0, 0.5]], "relaxed_in": "r²SCAN+rVV10", "before_relaxation": {"source": "a calculated one from the Alexandria database", "space_group": "P4/mmm", "cell": {"a": 5.578, "c": 5.3}, "sites": [["Ba", "2e", 0, 0.5, 0.5], ["Sr", "1a", 0, 0, 0], ["Sn", "1c", 0.5, 0.5, 0], ["N", "1b", 0, 0, 0.5]]}}, "notes_on_the_results": {"notes": ["The magnetic order is undecided, since the lowest states are too close to rank with confidence. DFT often gives a metal weak moments that the real one lacks, so this one's may not be real.", "A distortion to a lower symmetry strains the crystal by up to 2.4%, which is averaged out in the structure that is given."]}, "run_times": {"relaxation_and_ground_state": ["The learned potential PET-MAD, first guess at the structure, which DFT may not use (5 atoms): 16 s on 4 vCPUs (AMD EPYC).", "r²SCAN+rVV10 single point, 10 runs: from 8 s (5 atoms, 48 k-points, spin-polarised) to 24 s (5 atoms, 768 k-points, spin-polarised) on 4 vCPUs (AMD EPYC), summing to 2.6 min.", "r²SCAN+rVV10 single point, 11 runs (spin-polarised): from 8 s (10 atoms, 144 k-points, light settings) to 37 s (20 atoms, 128 k-points, light settings) on 16 vCPUs (AMD EPYC), summing to 2.6 min.", "r²SCAN+rVV10 relaxation, 5 runs (spin-polarised): from 11 s (5 atoms, 250 k-points, 5 steps) to 29 s (10 atoms, 384 k-points, 4 steps) on 16 vCPUs (AMD EPYC), summing to 2.0 min.", "r²SCAN+rVV10 single point with band energies (5 atoms, 588 k-points, bands at 255 k-points, spin-polarised): 17 s on 16 vCPUs (Intel Xeon).", "r²SCAN+rVV10 single point with density of states (5 atoms, 108 k-points, 864-point k-mesh for the density of states, spin-polarised): 8 s on 16 vCPUs (AMD EPYC).", "r²SCAN+rVV10+SOC single point with density of states (5 atoms, 108 k-points, 864-point k-mesh for the density of states): 19 s on 16 vCPUs (AMD EPYC).", "Together these used 97 vCPU-minutes."]}}